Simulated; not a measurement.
{"formula": "ZnCr2O4", "space_group": "Fd-3m", "property": "the optical frequencies, with the atoms that move in each", "method": {"name": "lattice dynamics at Γ, starting from the crystal as relaxed in LAK", "program": "VASP 6.6.1", "run_in": "LAK", "as_run": ["VASP calculated the vibrations at Γ from displacements in LAK, for the relaxed crystal, in its magnetic order and averaged over that order's domains."], "in_general": "The harmonic frequencies at the zone centre of the primitive cell are calculated in the ground state's own method and magnetic order, for a metal or an insulator. They leave out the longitudinal shift, anharmonicity and the rest of the zone, so they can't show that a crystal is stable. Against 15 or more crystals' measurements, r²SCAN's and HSE06's highest frequency was typically 2 or 3% off, more if soft. Our DFT code gives the force constants, or VASP the forces on displaced atoms, from which our own scripts take them. The scripts impose the crystal's symmetry and the acoustic sum rule, and find the modes."}, "notes": ["VASP calculated the vibrations at Γ from displacements in LAK, for the relaxed crystal, in its magnetic order and averaged over that order's domains."], "values": {"lowest_optical_vibration_at_Γ_in_cm⁻¹": 185, "highest_vibration_at_Γ_without_the_longitudinal_shift_in_cm⁻¹": 676}, "structure": {"origin_choice": 2, "cell": {"a": 8.409}, "sites": [["Zn", "8a", 0.125, 0.125, 0.125], ["Cr", "16d", 0.5, 0.5, 0.5], ["O", "32e", 0.2616, 0.2616, 0.2616]], "relaxed_in": "LAK", "starting_structure": "a measured one from the Crystallography Open Database"}, "notes_on_the_results": {"notes": ["Optical vibrations at Γ in cm⁻¹, each with the element that has the largest share of its kinetic energy: 185 (×3, 96% Zn), 186 (×3, 57% Zn), 208 (×3, 80% Cr), 309 (×2, 98% Cr), 362 (×3, 71% Cr), 434 (×3, 100% O), 455 (×2, 100% O), 456 (94% Cr), 464 (×3, 80% O), 488 (×3, 67% O), 500 (×2, 98% O), 505 (×3, 96% O), 603 (×3, 77% O), 606 (×3, 99% O), 656 (94% O), 676 (100% O). In a polar crystal these are the transverse frequencies.", "Each element's frequency in cm⁻¹, if one of its atoms moved in every primitive cell, all in step, with the other atoms held, as a root mean square over sites and directions: Zn 206, Cr 346 and O 505. The root mean square of all the frequencies at Γ, with the three acoustic ones as zero, is 431 cm⁻¹."]}, "run_times": {"this_calculation": ["VASP, LAK forces in one displaced cell for Γ phonons, 14 runs (28 atoms, 36 k-points, spin-polarised): 11 to 26 min each on 16 vCPUs, summing to 4.3 h."]}}